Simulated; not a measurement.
{"formula": "TlGdS2", "space_group": "R-3m", "property": "magnetic ordering temperature, exchange couplings and magnons", "method": {"name": "r²SCAN+rVV10 fit to collinear orders' energies, with a classical Monte Carlo", "program": "The DFT code and UppASD 6.0.2", "known_error": "Our tests had too few crystals with such spins to give its error."}, "notes": ["These values belong to the calculated collinear order, which may well not be the real one, and another order would have others.", "The couplings are from the energies of collinear orders, with the relaxed crystal held. 14 runs were made, in cells of up to 16 atoms. The k-meshes have 24 to 49 points.", "The model leaves out anisotropy, which can hold a collinear order against a small gain.", "The Curie–Weiss temperature is much rougher than an ordering temperature, and can have the wrong sign where couplings compete.", "A coupling's neighbours are the number of such pairs that an atom of its first site has, on average.", "With the same couplings, quantum spins S would have mean-field and Curie–Weiss temperatures (S + 1)/S times as large as these classical ones.", "The model leaves out the spins' dipolar energy, which matters where they order at a few kelvin.", "The values leave out spin–orbit coupling.", "The remaining notes are on the crystal's structure and ground state.", "The gap in r²SCAN+rVV10 is typically 20 to 30% too narrow, by our tests.", "With spin–orbit coupling a gap in r²SCAN+rVV10 is usually too narrow, so it needn't be nearer the real one than the gap without.", "r²SCAN+rVV10 can choose the wrong magnetic order, or give one to a crystal that really has none."], "caution": "Some of these results are doubtful; see the notes after them.", "structure": {"cell": {"a": 4.039, "c": 22.327}, "sites": [["Tl", "3a", 0, 0, 0], ["Gd", "3b", 0, 0, 0.5], ["S", "6c", 0, 0, 0.2339]], "relaxed_in": "r²SCAN+rVV10", "starting_structure": "a calculated one from the Materials Project"}, "values": {"neel_temperature_K": null, "mean_field_temperature_K": null, "curie_weiss_temperature_K": -17, "model_keeps_the_order": false, "magnon_bandwidth_meV": null, "mean_spins_with_what_they_induce_μB": {"Gd": 7.0}, "chief_couplings": [{"pair": "Gd–Gd", "distance_Å": 4.04, "neighbours": 6, "spins": "67% opposed", "J_meV": -0.67}, {"pair": "Gd–Gd", "distance_Å": 7.8, "neighbours": 6, "spins": "33% opposed", "J_meV": -0.05}]}, "ground_state": {"method": "r²SCAN+rVV10", "program": "dft", "energy_above_hull_meV_per_atom": 0, "magnetic_order": "antiferromagnetic"}, "notes_on_the_results": {"notes": ["They are fitted to E = −Σ J e·e over pairs of unit vectors, so a positive J favours parallel spins. There are 4 couplings, out to 8.1 Å, which take in those of longer bonds. Of the couplings, 2 are too small to tell from none, and taken as none. The fit misses the energies by 0.07 meV per spin, where those energies span 3.0 meV per spin. So large a misfit could hide weak couplings that matter, so the results are rough.", "All of one atom's couplings add up to: Gd +1.25 meV. In such a sum each counts as positive where it favours this order. In the model, parallel spins lie 2.8 meV per spin above this order, with the structure held.", "Cooled in UppASD, the model ends in a spiral or canted state, 0.38 meV per spin below this order. That gain is 38.0% of the cooled state's energy. In that state the Gd–Gd pairs at 4.04 Å that are parallel in this order have a mean cosine of −0.50, and the Gd–Gd pairs at 4.04 Å that are opposed in this order have a mean cosine of −0.50.", "In a classical Monte Carlo (UppASD) the cooled state orders at 2.4 K, against 7.8 K in mean field. Since that state isn't the collinear order that was calculated, neither of its temperatures is given as a value. In one direction its order has next to no stiffness, since its layers or chains are hardly coupled or since couplings cancel, and a lone layer or chain of such spins never quite orders. So the Monte Carlo's figure is only an estimate: the temperature at which the order spreads across the finite sample that was simulated, or across one of its layers. Whether and where the real crystal orders would depend on its anisotropy and on quantum fluctuations, which are left out.", "The remaining notes are on the crystal's structure and ground state.", "In rougher runs, whose k-points may differ, another magnetic order has nearly the lowest one's energy, and a gap in r²SCAN+rVV10 that is about 0.4 eV wider."]}, "run_times": {"this_property": ["r²SCAN+rVV10 single point, 14 runs (spin-polarised): from 8 s (8 atoms, 48 k-points) to 18 s (16 atoms, 24 k-points) on 4 vCPUs (AMD EPYC), summing to 2.8 min.", "UppASD, classical Heisenberg Monte Carlo temperature scan with the model's ground state (2 spins and 12 couplings per cell, supercells of some thousands of spins): 29 s on 16 vCPUs (Intel Xeon).", "Together these used 19 vCPU-minutes."]}}